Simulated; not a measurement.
{"formula": "KMoO3(IO3)", "space_group": "P2_1/c", "property": "effective masses", "method": {"name": "r²SCAN without spin–orbit coupling or phonons, as the bare bands' conductivity masses, averaged over each edge's carriers at 300 K", "program": "The DFT code and BoltzTraP2 26.3.1"}, "notes": ["A carrier's mass is the harmonic mean over directions.", "The distance to the next band is the least at one k-point, among the states within 0.1 eV of the edge.", "A density-of-states mass gives the effective density of states at 300 K, and can lie under the conductivity mass where a band isn't parabolic.", "Values are capped at 50 mₑ. A heavier mass is only rough, and the interpolation's noise can make it far too light.", "The remaining notes are on the crystal's structure and ground state.", "In a wide-gap oxide of Ti, V, Nb, Ta, Mo or W, the gap in r²SCAN is typically 0 to 15% below the measured edge of absorption, by our tests."], "caution": "Some of these results are doubtful; see the notes after them.", "structure": {"cell": {"a": 7.536, "b": 7.497, "c": 10.77, "beta": 112.26}, "sites": [["K", "4e", 0.0847, 0.2302, 0.4259], ["Mo", "4e", 0.4889, 0.4984, 0.2199], ["I", "4e", 0.3092, 0.6756, 0.4552], ["O", "4e", 0.0651, 0.7145, 0.3519], ["O", "4e", 0.2703, 0.5473, 0.589], ["O", "4e", 0.268, 0.5693, 0.1011], ["O", "4e", 0.3487, 0.0259, 0.8678], ["O", "4e", 0.3555, 0.0505, 0.3566], ["O", "4e", 0.4717, 0.2421, 0.6981]], "relaxed_in": "r²SCAN", "starting_structure": "a calculated one from the Materials Project"}, "values": {"electron_mass_mₑ": 4.6, "electron_masses_by_direction_mₑ": {"along b": 1.6, "at 10° from a": "over 50", "at 10° from the normal to the ab plane": "over 50"}, "electron_density_of_states_mass_mₑ": 11, "effective_density_of_conduction_states_at_300_K_per_cm3": 8.6e+20, "conduction_bottom_at": "Γ", "distance_to_the_next_conduction_band_eV": 0.0, "hole_mass_mₑ": 6.9, "hole_masses_by_direction_mₑ": {"at 18° from c": 4.3, "along b": 9.8, "at 18° from the normal to the bc plane": 10}, "hole_density_of_states_mass_mₑ": 5.3, "effective_density_of_valence_states_at_300_K_per_cm3": 3e+20, "valence_top_at": "Γ", "distance_to_the_next_valence_band_eV": 0.0}, "ground_state": {"method": "r²SCAN", "program": "dft", "energy_above_hull_meV_per_atom": 0, "magnetic_order": "none"}, "notes_on_the_results": {"notes": ["Electrons, whose edge lies at Γ: 1.60 mₑ along b, 58 at 10° from a and 90 at 10° from the normal to the ab plane, with a harmonic mean of 4.60. Their density-of-states mass, with all bands and valleys, is 10.6 mₑ. At the edge's own wavevector, the next band lies 0.02 eV higher. Among the states within 0.1 eV of the edge, that vertical distance falls to zero."], "on_the_method": {"known_error": "We have no test on bands as narrow as its electrons' and holes', whose masses depend strongly on the functional, and whose real carriers often hop as small polarons."}}, "run_times": {"this_property": ["r²SCAN single point with band energies, 6 runs (36 atoms, 3×3×3 k-mesh): from 8 s (bands at 1 k-point) to 62 s (bands at 320 k-points) on 16 vCPUs (AMD EPYC), summing to 4.0 min.", "BoltzTraP2, band interpolation and Boltzmann transport (36 atoms, 16 bands, 484 irreducible k-points): 6 s on 4 vCPUs (AMD EPYC).", "Together these used 64 vCPU-minutes."]}}